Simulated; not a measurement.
{"formula": "SrNpVO6", "space_group": "P312", "property": "Mössbauer parameters", "of": {"nucleus": "237Np"}, "method": {"name": "r²SCAN", "program": "dft", "known_error": "In our tests its isomer shifts missed 6 measured ones by 6 mm/s on average, of a range of 92."}, "notes": ["The parameters are for atoms at rest. They are calculated with harder PAW data than usual. Velocities are for the γ ray of 59.54 keV. They are calculated without the U, on the structure and in the magnetic order that r²SCAN+U gave. The coupling is eQVzz, for the ground level's tabulated quadrupole moment Q of +3886 mb (Stone, IAEA, INDC(NDS)-0833, 2021).", "The isomer shift is against NpAl₂, from the density at the nucleus by a straight line that is fitted to the measured shifts of 6 sites. So few sites, of which only one is in a metal, make the known error itself unsure. The one of Np(VI) was missed by 16 mm/s when it was left out of the fit. We haven't compared this nucleus's calculated couplings with measured ones.", "Spin–orbit coupling is left out, which can move the gradients at and beside Np. In our tests it moved some heavy elements' by next to nothing, and Bi's in Bi₂Se₃ by over half.", "The gradients are those of the magnetic state, whose order, uneven filling of the orbitals or slight distortion can give a site a gradient or an asymmetry that the structure's symmetry forbids.", "The line was fitted to shifts from −57 to +35 mm/s, so one outside that range may be further off.", "The remaining notes are on the crystal's structure and ground state.", "The ground state's moments on neptunium are the spins alone, without the orbital moments that spin–orbit coupling brings. The real moments on neptunium, and their order, may be quite different, or they may vanish.", "In our tests on oxides, the gap in r²SCAN with a U missed measured ones by 0.5 eV on average, and was about as often too wide as too narrow.", "r²SCAN+U can choose the wrong magnetic order, or give one to a crystal that really has none."], "caution": "The crystal's structure or ground state is in some doubt; see the notes after the results.", "values": {"sites": {"Np": {"isomer_shift_mm_per_s": -58, "quadrupole_coupling_mm_per_s": null}}}, "structure": {"cell": {"a": 5.354, "c": 5.285}, "sites": [["Sr", "1a", 0, 0, 0], ["Np", "1d", "1/3", "2/3", 0.5], ["V", "1f", "2/3", "1/3", 0.5], ["O", "6l", 0.3818, 0.0177, 0.2978]], "relaxed_in": "r²SCAN+U (U = 1 eV on Np and 1 eV on V)", "starting_structure": "a calculated one from the Alexandria database"}, "ground_state": {"method": "r²SCAN+U", "program": "dft", "energy_above_hull_meV_per_atom": 133, "magnetic_order": "ferromagnetic", "kind_of_order_is_decided_in_this_method": false}, "notes_on_the_results": {"notes": ["At Np the calculation gives a quadrupole coupling eQVzz of +75.96 mm/s, from Vzz = +38.8 along c and η = 0, with Vzz in 10²¹ V/m².", "No quadrupole coupling is given as a value, since the f shell may be partly filled, and this calculation can't be relied on for which of its orbitals are filled.", "No hyperfine field is given, since at Np it usually comes mostly from the 5f electrons' orbital moment, which needs spin–orbit coupling.", "The remaining notes are on the crystal's structure and ground state.", "The magnetic order is undecided, since the lowest states are too close to rank with confidence.", "The gap depends on the order: in r²SCAN+U and on the same k-points, another state, with opposed spins and no net moment, has a gap that is 0.10 eV wider.", "The electrons with a U may settle in several states, and this is the lowest that a search found in this cell."]}, "run_times": {"this_property": ["r²SCAN single point, 2 runs (9 atoms, spin-polarised): 34 s (81 k-points) and 81 s (7×7×7 k-mesh) on 4 vCPUs (Intel Xeon).", "r²SCAN single point with electric field gradients (9 atoms, 7×7×7 k-mesh, spin-polarised, 800 eV cutoff): 2.4 min on 4 vCPUs (Intel Xeon).", "Together these used 17 vCPU-minutes."]}}